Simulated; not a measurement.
{"formula": "In2Sn3S7", "space_group": "P2_1/m", "property": "surface energy and band edges", "of": {"face": "(1 0 0)", "termination": "S, with SnS at 0.20 Å beneath it as cut"}, "method": {"name": "r²SCAN on a slab, with HSE06 for the band edges that are marked so", "program": "dft", "known_error": "In our tests on ten faces, ionisation energies were on average 0.4 eV off in HSE06 and 0.8 in r²SCAN, and up to 1.1 and 1.7 too low (MgO), and seven faces' affinities 0.3 and 0.4 eV off on average, and up to 0.9 and 1.2; the surface energy is untested."}, "notes": ["The band edges are the crystal's own, and leave out the face's states in the gap.", "The cut breaks 8.0 Sn–S (2.59 to 2.81 Å) bonds per nm², for the two new faces together.", "The slab is bare and stoichiometric. A learned potential (PET-OMat) chose its cut and starting positions, from which r²SCAN relaxed it, with its middle held. A reconstruction may have been missed.", "The values leave out spin–orbit coupling."], "structure": {"cell": {"a": 11.529, "b": 3.791, "c": 13.237, "beta": 105.67}, "sites": [["In", "2e", 0.0193, 0.25, 0.1247], ["In", "2e", 0.9717, 0.25, 0.6095], ["Sn", "2e", 0.302, 0.25, -0.0152], ["Sn", "2e", 0.3414, 0.25, 0.7202], ["Sn", "2e", 0.3894, 0.25, 0.389], ["S", "2e", 0.1053, 0.25, 0.8191], ["S", "2e", 0.1555, 0.25, 0.3275], ["S", "2e", 0.5892, 0.25, 0.734], ["S", "2e", 0.6037, 0.25, 0.1266], ["S", "2e", 0.6195, 0.25, 0.475], ["S", "2e", 0.8603, 0.25, 0.9394], ["S", "2e", 0.8833, 0.25, 0.4104]], "relaxed_in": "r²SCAN", "starting_structure": "a calculated one from the Materials Project", "slab": {"atoms": 48, "thickness_A": 22.2, "surface_cell": {"a": 3.79, "b": 13.24, "gamma": 90.0}}}, "values": {"surface_energy_J_per_m2": 0.24, "ionisation_energy_eV": 5.65, "electron_affinity_eV": 4.95, "ionisation_energy_hse06_eV": 5.85, "electron_affinity_hse06_eV": 4.83, "gap_at_face_eV": 0.57, "filled_surface_states_above_valence_top_eV": 0.12, "tensile_surface_stress_averaged_over_directions_N_per_m": -0.2, "outer_atoms_move_out_from_slab_middle_A": {"S": 0.29}}, "ground_state": {"method": "r²SCAN", "program": "dft", "energy_above_hull_meV_per_atom": 41, "magnetic_order": "none"}, "notes_on_the_results": {"notes": ["The remaining notes are on the crystal's structure and ground state.", "At its size, the gap in r²SCAN is typically 20 to 40% too narrow, by our tests, and can be under half the real one."]}, "run_times": {"this_property": ["The learned potential PET-OMat, first guess at the structure, which DFT may not use (24 atoms): 7 s on 4 vCPUs (AMD EPYC).", "The learned potential PET-OMat, screening and relaxations of candidate slabs, 3 runs (at most 128 atoms): from 81 s (1 face) to 6.7 min (12 faces) on 16 vCPUs (AMD EPYC), summing to 13 min.", "r²SCAN relaxation in a fixed cell, 6 runs (cell with vacuum): from 34 s (24 atoms, 12 k-points, 9 steps) to 3.1 min (120 atoms, 6 k-points, 7 steps) on 16 vCPUs (AMD EPYC), summing to 10 min.", "r²SCAN single point, 12 runs: from 9 s (24 atoms, 10 k-points, cell with vacuum) to 98 s (120 atoms, 8 k-points, cell with vacuum) on 16 vCPUs (AMD EPYC), summing to 7.0 min.", "r²SCAN single point with band energies, 4 runs: from 14 s (24 atoms, 42 k-points, bands at 1 k-point) to 4.2 min (120 atoms, 8 k-points, bands at 15 k-points, cell with vacuum) on 16 vCPUs (AMD EPYC), summing to 7.8 min.", "r²SCAN single point with band energies (24 atoms, 36 k-points, bands at 1 k-point): 23 s on 4 vCPUs (AMD EPYC).", "HSE06 single point with band energies (24 atoms, 36 k-points, bands at 3 k-points): 42 s on 32 vCPUs (AMD EPYC).", "HSE06 single point, 3 runs (cell with vacuum): from 48 s (24 atoms, 10 k-points) to 4.9 min (72 atoms, 5 k-points) on 16 vCPUs (AMD EPYC), summing to 7.3 min.", "Together these used 12 vCPU-hours.", "These runs were for 3 cuts of its faces together."]}}